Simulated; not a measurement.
{"formula": "Sr6Mg5In", "space_group": "Cmmm", "property": "electric field gradients and quadrupole couplings", "method": {"name": "r²SCAN", "program": "dft", "known_error": "In our tests on 74 crystals, 83 quadrupole couplings of various elements lay typically 10% from the measured ones, and within 25% four times in five, though small ones can be far off."}, "notes": ["The gradients are for atoms at rest. Vzz is the tensor's principal value of largest size. A coupling is the size of eQVzz/h, for the isotope's tabulated quadrupole moment Q (Stone, IAEA, INDC(NDS)-0833, 2021). A site's number counts its element's sites in the structure's order.", "Spin–orbit coupling is left out, which can move the gradients at and beside In. In our tests it moved some heavy elements' by next to nothing, and Bi's in Bi₂Se₃ by over half."], "caution": "Some of these results are doubtful; see the notes after them.", "structure": {"cell": {"a": 5.857, "b": 17.596, "c": 8.417}, "sites": [["Sr", "4k", 0, 0, 0.2579], ["Sr", "8n", 0, 0.337, 0.253], ["Mg", "2b", 0.5, 0, 0], ["Mg", "4i", 0, 0.1676, 0], ["Mg", "4j", 0, 0.1714, 0.5], ["In", "2c", 0.5, 0, 0.5]], "relaxed_in": "r²SCAN", "starting_structure": "a calculated one from the Alexandria database"}, "values": {"sites": {"Sr1": {"Vzz_1e21_V_per_m2": 1.13, "asymmetry": 0.7, "isotope": "87Sr", "quadrupole_coupling_size_MHz": 8.35, "highest_NQR_line_MHz": 1.33}, "Sr2": {"Vzz_1e21_V_per_m2": -1.28, "asymmetry": 0.3, "isotope": "87Sr", "quadrupole_coupling_size_MHz": 9.43, "highest_NQR_line_MHz": 1.56}, "Mg1": {"Vzz_1e21_V_per_m2": 0.47, "asymmetry": 0.22, "isotope": "25Mg", "quadrupole_coupling_size_MHz": 2.26, "highest_NQR_line_MHz": 0.672}, "Mg2": {"Vzz_1e21_V_per_m2": -0.08, "asymmetry": 0.63, "isotope": "25Mg", "quadrupole_coupling_size_MHz": 0.409, "highest_NQR_line_MHz": 0.115}, "Mg3": {"Vzz_1e21_V_per_m2": -0.22, "asymmetry": 0.36, "isotope": "25Mg", "quadrupole_coupling_size_MHz": 1.08, "highest_NQR_line_MHz": 0.316}, "In": {"Vzz_1e21_V_per_m2": -2.13, "asymmetry": 0.34, "Vzz_axis": "along c", "isotope": "115In", "quadrupole_coupling_size_MHz": 39.7, "highest_NQR_line_MHz": 6.55}}}, "ground_state": {"method": "r²SCAN", "program": "dft", "energy_above_hull_meV_per_atom": 47, "magnetic_order": "none"}, "notes_on_the_results": {"notes": ["At In, a coarser mesh of k-points changes the gradient by 11%.", "By Löwdin's projections, In's p orbital along the axis of Vzz holds 0.93 electrons, and the two across it 0.91 each on average. These counts move charge from anions to cations, so they compare only between sites with like neighbours, and to about 0.03 electron. In our tests an imbalance of under 0.2 electron followed the gradient poorly.", "At Sr1, Sr2, Mg1, Mg2 and Mg3, a coarser mesh of k-points may change the gradient by up to a quarter, or by 0.04 × 10²¹ V/m² where it is small."]}, "run_times": {"this_property": ["r²SCAN single point with electric field gradients, 2 runs (12 atoms): 11 s (192 k-points) and 20 s (432 k-points) on 16 vCPUs (AMD EPYC).", "r²SCAN single point (12 atoms, 192 k-points): 14 s on 16 vCPUs (AMD EPYC).", "Together these used 12 vCPU-minutes."]}}